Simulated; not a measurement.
{"formula": "CaAlIrO6", "space_group": "P-31c", "property": "altermagnetism and spin splitting", "method": {"name": "r²SCAN", "program": "dft", "known_error": "Its classing of a given order agreed with a second analysis for all 137 antiferromagnets in our tests, so it is as sure as the calculated order and structure."}, "notes": ["These values belong to the calculated collinear order, which may well not be the real one, and another order would have others.", "The values leave out spin–orbit coupling.", "The remaining notes are on the crystal's structure and ground state.", "Without a U, r²SCAN can turn an insulating oxide or halide with moments into a metal.", "The magnetic orders were compared without spin–orbit coupling, which is strong on Ir, and can change which is lowest.", "r²SCAN can give a metal moments that are too large, or that the real one lacks, and can choose the wrong order."], "caution": "The crystal's structure or ground state is in some doubt; see the notes after the results.", "values": {"is_altermagnet": false, "largest_spin_moment_within_a_sphere_μB": 0.68}, "structure": {"cell": {"a": 4.999, "c": 10.068}, "sites": [["Ca", "2b", 0, 0, 0], ["Al", "2c", "1/3", "2/3", 0.25], ["Ir", "2d", "2/3", "1/3", 0.25], ["O", "12i", 0.001, 0.3687, 0.1475]], "relaxed_in": "r²SCAN", "starting_structure": "a calculated one from the Alexandria database"}, "ground_state": {"method": "r²SCAN", "program": "dft", "energy_above_hull_meV_per_atom": 70, "magnetic_order": "antiferromagnetic", "kind_of_order_is_decided_in_this_method": false}, "notes_on_the_results": {"notes": ["In the calculated order, spins are opposed in 2/3 of the Ir–Ir pairs at 5.00 Å and in 2/3 at 5.80 Å. The real crystal's pattern can be another.", "It isn't an altermagnet, since a translation takes one spin's atoms to the other's, which makes the two spins' bands the same at every k-point. None of the orders that were searched is one.", "The remaining notes are on the crystal's structure and ground state.", "The magnetic order is undecided, since the states that were compared may fill their orbitals differently.", "In its magnetic order, a distortion strains the crystal by up to 0.5% and shifts atoms by up to 0.02 Å, which is averaged out in the structure that is given.", "Spin–orbit coupling takes the ground state's density of states at the Fermi level from 0.22 to 0.30 per eV per atom."]}}